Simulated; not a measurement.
{"material": "AlN with Er on 41.7% of the cation sites, stress-free", "series": ["AlN with 20 X on cation sites, in a cell of 48 formula units, stress-free: the element X changes", "AlN with n Er on cation sites, in a cell of 48 formula units, stress-free: the number n changes"], "method": "Plane-wave PAW DFT in our DFT code, with static nuclei, in a neutral periodic cell of 48 formula units, Al28Er20N48. Structures were searched with the learned potential PET-MAD, which also proposed the steps, and relaxed on r²SCAN+rVV10's forces at the k-point (¼, ¼, ¼). Values in r²SCAN, PBEsol and LDA are each relaxed again in that functional, on its own lattice, and HSE06's are single points on the r²SCAN+rVV10 structures. Energies, gaps and charges are taken on four k-points that include Γ, after a search for lower electronic states, which also tries spin in the main method, and in the others if the gap is narrow. A gap is between the last filled and the first empty level there, a defect's included. The smooth cutoff is centred at 570 eV, or 510 eV in HSE06. The cell's size and c/a are free, and it keeps its hexagonal shape. The cations are in one fixed quasi-random arrangement. The 4f shell of Er is held in the core. Coordinations are Hoppe's effective ones, with their weighted bond lengths. The dopants' and vacancies' sites aren't searched again in the reversed state, so it can differ in energy. Uniform reversal is a climbing elastic band on which the columns of atoms along c are held in step. The atoms are otherwise free. A barrier is its top over the starting state. That top wasn't tested for a second unstable direction, so a lower way may lie beside it. The polarisation is half the charge that a reversal moves along c, by Berry phases. Those phases, and the images' and the reversed state's energies, are at (¼, ¼, ¼). The steepest slope is the field along c at which the band's own path would run downhill throughout. Nothing is relaxed in a field, so it only estimates the intrinsic coercive field. Real films switch by nuclei and moving walls, at lower fields. The free path holds no atoms, and its barrier depends on the cell's size. It was searched with PET-MAD, on which its way between the saddles rests. The other methods have only the saddle that is highest in the main one.", "known_errors": ["The checks against measurements give mean differences, for r²SCAN+rVV10 unless another method is named. Our marks were set beforehand. A value's is in brackets, and changes between compositions or stresses have to be within 50% of their size, with 80% going the right way.", "The polarisation, against the remanent one of AlScN, AlBN, AlYN, AlGdN, GaScN and ZnMgO films: 7% off on 15 values (mark 10%); the changes are 37% off; 6 of 6 go the right way. This met our marks.", "The steepest slope of a uniform reversal's energy against its polarisation, in stress-free cells, against alloy films' coercive fields: 4.0 times as large on 9 values (mark 50%). This missed our marks. In clamped AlScN it's 6 times. Films switch by nuclei and moving walls.", "That slope's relative changes, against those of coercive fields: the changes are 39% off; 12 of 14 go the right way. This met our marks.", "Barriers have no measured values. Other dopants weren't checked, nor the effects of vacancies.", "VASP's r²SCAN+rVV10 differs by 1% on 6 barriers (of 228 meV per formula unit on average).", "In undoped crystals, on 24 barriers (of 409 meV per formula unit on average), the differences from the RPA are 3% for r²SCAN+rVV10, 4% for r²SCAN, 8% for PBEsol, 4% for LDA and 2% for HSE06.", "The free path is searched twice, the second time harder, and the lower sound one is kept. ", "Our DFT code warns that the Berry phases' mesh is coarse, but 2×2×4 k-points changed 7 polarisations by 0.2% at most.", "Another quasi-random arrangement of the dopants changed 12 uniform barriers by 4% on average, and 19 meV per formula unit at most."], "starting_state": {"r²SCAN+rVV10": {"a_A": 3.395, "c_A": 5.189, "c_over_a": 1.528, "mean_u": 0.3952, "least_and_most_buckling_of_a_column_A": [0.27, 0.76], "volume_per_cation_site_A3": 25.9, "by_element": {"Al": {"coordination": 3.9, "bond_A": 1.926, "bader_charge_e": 2.48}, "Er": {"coordination": 4.0, "bond_A": 2.212, "bader_charge_e": 1.89}, "N": {"coordination": 3.4, "bond_A": 1.992, "bader_charge_e": -2.23}}}, "gap_eV": {"r²SCAN+rVV10": 3.05, "HSE06": 3.73}}, "uniform_reversal": {"by the layered hexagonal structure": {"motion": "Each buckled layer flattens, and buckles the other way.", "barrier_meV_per_formula_unit": {"r²SCAN+rVV10": 155.6, "r²SCAN": 162.8, "PBEsol": 122.8, "LDA": 122.0, "HSE06": 154.1}, "polarisation_uC_per_cm2": {"r²SCAN+rVV10": 101.0, "r²SCAN": 101.6, "PBEsol": 99.9, "LDA": 101.0}, "steepest_slope_as_a_field_there_and_back_MV_per_cm": {"r²SCAN+rVV10": [15.4, 18.3], "r²SCAN": [16.2, 18.9], "PBEsol": [12.6, 15.1], "LDA": [12.7, 15.3]}, "reversed_state's_energy_meV_per_formula_unit": {"r²SCAN+rVV10": -7.9, "r²SCAN": -7.0, "PBEsol": -7.4, "LDA": -8.1}, "r²SCAN+rVV10": {"anions'_mean_travel_against_the_cations_A": 1.084, "effective_charge_of_an_anion_over_that_travel_e": -3.01, "images": {"charge_switched_uC_per_cm2": [0.0, 4.5, 12.4, 25.2, 44.0, 70.9, 102.9, 135.6, 161.5, 179.0, 190.6, 197.7, 202.1], "energy_meV_per_formula_unit": [0.0, 5.5, 22.8, 54.6, 95.8, 136.7, 154.9, 136.0, 94.3, 50.9, 16.9, -2.0, -7.9], "largest_force_left_eV_per_A": 0.07}}, "top": {"r²SCAN+rVV10": {"a_A": 3.573, "c_A": 4.575, "c_over_a": 1.28, "mean_u": 0.5015, "least_and_most_buckling_of_a_column_A": [-0.02, 0.01], "volume_per_cation_site_A3": 25.29, "by_element": {"Al": {"coordination": 4.0, "bond_A": 1.97, "bader_charge_e": 2.48}, "Er": {"coordination": 4.7, "bond_A": 2.245, "bader_charge_e": 1.9}, "N": {"coordination": 3.8, "bond_A": 2.045, "bader_charge_e": -2.24}}}, "gap_eV": {"r²SCAN+rVV10": 1.7, "HSE06": 2.37}}}}, "lowest_free_path_found": {"search": "PET-MAD relaxed 10 paths, towards 1 reversed state. The one that was kept, by its r²SCAN+rVV10 top, began as the route by the layered hexagonal structure, taken by single columns. It has 18 high summits in PET-MAD, of which r²SCAN+rVV10 refined 4.", "barrier_meV_per_formula_unit": {"r²SCAN+rVV10": 43.4, "r²SCAN": 39.9, "PBEsol": 42.1, "LDA": 45.0, "HSE06": 34.8}, "PET-MAD": {"deepest_well_on_the_way_under_both_polar_states_meV_per_formula_unit": 3}, "r²SCAN+rVV10": {"barrier_eV_per_cell": 2.08, "barrier_over_the_lowest_uniform_one": 0.28, "columns_at_the_top": {"under a fifth of the way": 8, "on their way": 1, "over four fifths of the way": 15}}, "top": {"r²SCAN+rVV10": {"a_A": 3.427, "c_A": 5.164, "c_over_a": 1.507, "mean_u": 0.5247, "least_and_most_buckling_of_a_column_A": [-0.73, 0.69], "volume_per_cation_site_A3": 26.26, "by_element": {"Al": {"coordination": 3.8, "bond_A": 1.915, "bader_charge_e": 2.48}, "Er": {"coordination": 4.1, "bond_A": 2.229, "bader_charge_e": 1.91}, "N": {"coordination": 3.3, "bond_A": 1.981, "bader_charge_e": -2.24}}}, "gap_eV": {"r²SCAN+rVV10": 2.78, "HSE06": 3.47}}}, "changes": {"from": "AlN, stress-free", "the barrier to uniform reversal by the layered hexagonal structure, in meV per formula unit": {"r²SCAN+rVV10": -70.6, "r²SCAN": -72.0, "PBEsol": -71.7, "LDA": -72.1, "HSE06": -69.5, "methods_agree_on_the_sign": "yes"}, "the barrier on the lowest free path found, in meV per formula unit": {"r²SCAN+rVV10": -51.6, "r²SCAN": -51.5, "PBEsol": -50.4, "LDA": -51.0, "HSE06": -57.2, "methods_agree_on_the_sign": "yes"}, "the polarisation that reverses by the layered hexagonal structure, in μC/cm²": {"r²SCAN+rVV10": -34.0, "r²SCAN": -33.1, "PBEsol": -33.9, "LDA": -35.0, "methods_agree_on_the_sign": "yes"}}, "r²SCAN+rVV10_structure_at_the_top_by_the_layered_hexagonal_structure": {"cell_A": [[10.719, 0.0, 0.0], [0.0, 12.377, 0.0], [0.0, 0.0, 9.15]], "fractional_positions": {"Al": "0.9995 0.0123 0.9607; 0.1583 0.2433 0.9603; 0.9932 0.0049 0.4821; 0.1577 0.2490 0.4852; 0.9962 0.1688 0.7137; 0.1493 0.4082 0.7165; 0.9902 0.6683 0.2267; 0.1131 0.9109 0.2288; 0.9881 0.4972 0.4859; 0.9854 0.6649 0.7167; 0.1614 0.9280 0.7180; 0.3462 0.1817 0.2288; 0.5023 0.4165 0.2310; 0.5092 0.2535 0.4762; 0.5049 0.7474 0.9598; 0.5236 0.9212 0.2240; 0.5076 0.9124 0.7256; 0.8359 0.2494 0.9535; 0.6805 0.9965 0.4960; 0.8364 0.2484 0.4914; 0.6803 0.1638 0.7136; 0.8329 0.4129 0.7133; 0.6676 0.4983 0.9606; 0.8341 0.9046 0.2462; 0.6768 0.4981 0.4860; 0.8339 0.7424 0.4881; 0.6750 0.6630 0.7205; 0.8457 0.9161 0.7049", "Er": "0.0027 0.1575 0.2269; 0.1572 0.4060 0.2281; 0.9891 0.4929 0.9597; 0.1525 0.7678 0.9707; 0.1438 0.7585 0.4740; 0.3378 0.0004 0.9907; 0.5118 0.2505 0.9795; 0.3409 0.0080 0.4544; 0.3314 0.1691 0.7196; 0.5130 0.4157 0.7183; 0.3308 0.4926 0.9723; 0.3297 0.6748 0.2208; 0.3281 0.4882 0.4746; 0.5133 0.7556 0.4829; 0.3263 0.6730 0.7243; 0.6855 0.9954 0.9594; 0.6672 0.1543 0.2402; 0.8233 0.4152 0.2303; 0.8288 0.7550 0.9616; 0.6667 0.6652 0.2221", "N": "0.9701 0.9883 0.2361; 0.1849 0.2332 0.2375; 0.9942 0.1649 0.4879; 0.1377 0.4056 0.4810; 0.0081 0.0054 0.7104; 0.1457 0.2530 0.7108; 0.9973 0.1687 0.9549; 0.1559 0.3928 0.9642; 0.9926 0.5204 0.2359; 0.1343 0.7559 0.2233; 0.9790 0.6530 0.5008; 0.1489 0.9376 0.4338; 0.9935 0.4939 0.7131; 0.1427 0.7754 0.7216; 0.9948 0.6645 0.9473; 0.1467 0.9436 0.0148; 0.4059 0.0323 0.2225; 0.4961 0.2637 0.2384; 0.3377 0.1913 0.4741; 0.5223 0.4118 0.4743; 0.3255 0.9835 0.7236; 0.5250 0.2388 0.7151; 0.3184 0.1800 0.9768; 0.5171 0.4248 0.9760; 0.3430 0.4903 0.2256; 0.5004 0.7730 0.2156; 0.3260 0.6706 0.4740; 0.5240 0.9295 0.5062; 0.3101 0.4875 0.7227; 0.5187 0.7467 0.7266; 0.3406 0.6788 0.9717; 0.5112 0.8988 0.9445; 0.6826 0.9725 0.2422; 0.8345 0.2459 0.2315; 0.6766 0.1629 0.4881; 0.8310 0.4112 0.4885; 0.6884 0.0029 0.7137; 0.8368 0.2500 0.7140; 0.6920 0.1692 0.9636; 0.8113 0.4037 0.9572; 0.6473 0.4940 0.2310; 0.8480 0.7539 0.2405; 0.6852 0.6549 0.4829; 0.8415 0.9107 0.4953; 0.6896 0.5081 0.7179; 0.8286 0.7512 0.7124; 0.6525 0.6535 0.9611; 0.8658 0.9234 0.9594"}}, "run_times": ["one route's r²SCAN+rVV10 relaxations and elastic bands in our DFT code, with starts and steps from PET-MAD (96 atoms): 1,079 s on 4 vCPUs (AMD EPYC).", "a search for paths with PET-MAD, and its r²SCAN+rVV10 saddles in our DFT code (96 atoms): 2,787 s on 8 vCPUs (AMD EPYC).", "a search for paths with PET-MAD, and its r²SCAN+rVV10 saddles in our DFT code (96 atoms): 4,916 s on 16 vCPUs (AMD EPYC).", "r²SCAN+rVV10 single points in our DFT code, with a search for lower electronic states and Bader charges (96 atoms): 339 s on 16 vCPUs (AMD EPYC).", "the phases, bands and saddle relaxed again in r²SCAN, in our DFT code, with steps from PET-MAD (96 atoms): 882 s on 8 vCPUs (AMD EPYC).", "r²SCAN single points in our DFT code, with a search for lower electronic states (96 atoms): 157 s on 16 vCPUs (AMD EPYC).", "the phases, bands and saddle relaxed again in PBEsol, in our DFT code, with steps from PET-MAD (96 atoms): 660 s on 8 vCPUs (AMD EPYC).", "PBEsol single points in our DFT code, with a search for lower electronic states (96 atoms): 133 s on 16 vCPUs (AMD EPYC).", "the phases, bands and saddle relaxed again in LDA, in our DFT code, with steps from PET-MAD (96 atoms): 542 s on 8 vCPUs (AMD EPYC).", "LDA single points in our DFT code, with a search for lower electronic states (96 atoms): 95 s on 16 vCPUs (AMD EPYC).", "HSE06 single points in our DFT code, with a search for lower electronic states (96 atoms): 35 s on one H200.", "r²SCAN+rVV10 single points in our DFT code, with a search for lower electronic states and Berry phases (96 atoms): 372 s on 8 vCPUs (AMD EPYC).", "r²SCAN single points in our DFT code, with a search for lower electronic states and Berry phases (96 atoms): 223 s on 16 vCPUs (AMD EPYC).", "PBEsol single points in our DFT code, with a search for lower electronic states and Berry phases (96 atoms): 170 s on 16 vCPUs (AMD EPYC).", "LDA single points in our DFT code, with a search for lower electronic states and Berry phases (96 atoms): 129 s on 16 vCPUs (AMD EPYC)."]}